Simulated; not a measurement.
{"formula": "CuAu2Zn", "space_group": "I-4m2", "property": "plasma frequency and Fermi velocity", "method": {"name": "r²SCAN", "program": "The DFT code and BoltzTraP2 26.3.1", "known_error": "In our tests on 28 metals, its plasma frequencies missed the measured ones by 13% in the median and were mostly too high, most of all in the magnets Fe and FeSn, at 1.7 and 2.6 times the measured."}, "notes": ["BoltzTraP2 interpolated the bands from 520 irreducible k-points. The sums over the Fermi surface are at 300 K, without spin–orbit coupling. The plasma frequency is Drude's, unscreened. All electrons are taken to have one mean free path λ, which isn't calculated. Correlations that make electrons heavier are left out."], "structure": {"cell": {"a": 3.828, "c": 8.263}, "sites": [["Cu", "2a", 0, 0, 0], ["Au", "2b", 0, 0, 0.5], ["Au", "2c", 0, 0.5, 0.25], ["Zn", "2d", 0, 0.5, 0.75]], "relaxed_in": "r²SCAN", "starting_structure": "a calculated one from the Alexandria database"}, "values": {"plasma_frequency_eV": 8.45, "rms_fermi_velocity_1e5_m_per_s": 12.2, "resistivity_times_mean_free_path_1e-16_ohm_m2": 8.54, "lowest_plasma_frequency_eV": 8.14, "highest_plasma_frequency_eV": 9.04, "resistivity_times_mean_free_path_along_best_axis_1e-16_ohm_m2": 7.43, "resistivity_times_mean_free_path_along_worst_axis_1e-16_ohm_m2": 9.22}, "ground_state": {"method": "r²SCAN", "program": "dft", "energy_above_hull_meV_per_atom": 16, "magnetic_order": "none"}, "notes_on_the_results": {"notes": ["The plasma frequency is 8.14 eV in the ab plane and 9.04 along c, with a root mean square of 8.45. On their own k-mesh, these sums have 0.28 states per eV and atom at the Fermi level.", "The resistivity times λ is 9.22 × 10⁻¹⁶ Ω m² in the ab plane and 7.43 along c, with a harmonic mean of 8.54.", "The remaining notes are on the crystal's structure and ground state.", "The crystal's relaxation began in space group Imm2 with 4 atoms in the primitive cell, and ended within 0.03 Å of the higher symmetry of space group I-4m2.", "The crystal lies 16 meV per atom above another structure of this formula, one from the Materials Project in space group Fm-3m."]}, "run_times": {"this_property": ["r²SCAN single point with band energies, 3 runs (4 atoms, 720 k-points): from 14 s (bands at 195 k-points) to 25 s (bands at 320 k-points) on 4 vCPUs (Intel Xeon), summing to 63 s.", "BoltzTraP2, band interpolation and Boltzmann transport, 2 runs (4 atoms, 3 bands): 8 s (195 irreducible k-points) and 9 s (520 irreducible k-points) on 4 vCPUs (AMD EPYC).", "Together these used 5.3 vCPU-minutes."]}}